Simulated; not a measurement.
{"material": "amorphous SiO₂/largely crystalline HfO₂ with an oxide layer of 50% W and 50% Zr, at 10.9×10¹⁴ cations/cm²", "family": "thinner and thicker dipole layers between amorphous silica and largely crystalline hafnia", "design": {"dopant": "Zr", "codopant": "W", "share": 50, "cations": 12}, "added_cations_1e14_per_cm2": {"W": 5.44, "Zr": 5.44}, "method": "Learned potentials made this structure. NEP89 quenched the two films, and PET-MAD relaxed them, and then, with every mass set to 25 u, melted the middle of the stack at 5000 K, held it at 3200 K for 4.5 ps, cooled it to 1400 K in 9 ps and then to 100 K, and relaxed it. r²SCAN at 500 eV (PAW, Γ point, dipole correction) then relaxed it for up to 12 steps, towards 0.12 eV/Å. Atoms tagged 0 stayed where the potentials put them, and those tagged 2 moved as one body. The undoped stacks' and crystalline oxides' values were calculated beforehand in the DFT code, with the same PAW files. A threshold shift is the vacuum step of a blank, which is the same stack with a layer of HfO₂, less this stack's. The blank's layer has as many cations as this one. What HSE06 adds to the blank is taken from a blank with eight. No cell was tested for whether bonds still join the silica to the hafnia.", "check_against_measurements": "At this dose the method failed its check. With La, Al and Y, mean shifts from the blank were 0.37 V off, where predicting no shift gives 0.29, though the three came out in the measured order. From the stack with no layer, which wasn't the check's zero, they were 0.20 V off. The measured values were interpolated or scaled from other doses, and the other elements and quantities are unchecked at this one. No measured shift was compared for W. No measured shift was compared for Zr.", "limits": "There is no silicon channel, gate metal or fixed charge, and the layer was put at the interface by hand. The potentials have no explicit long-range electrostatics. PET-MAD's energies favour large dipoles more than r²SCAN's do, so it probably exaggerates differences between layers. The slab's free faces can set its gap. The melt's height is fixed by an assumed volume for each oxide, which the added thickness mostly repeats.", "note": "This is one small glass. Its step scatters from glass to glass by 0.6 to 1.2 V, depending on the layer, so only the mean of many is a prediction. A state's shares are as the DFT code divides it among the atoms, and another division would give other shares.", "zero_of_the_shifts": "The blank only adds HfO₂ to HfO₂, which should shift nothing, yet its vacuum step lies 0.41 ± 0.05 V from that of the stack with no layer, for an unknown cause. So the zero of these shifts is unsure by about that much, and those from the blank were mostly more negative than the measured ones. This layer's mean shift is negative from the blank and positive from the stack with no layer, so the calculation doesn't show which way it moves a threshold.", "threshold_shift_of_all_cells_V": {"mean": -0.16, "standard_error": 0.068, "cells": 128, "mean_from_the_stack_with_no_layer": 0.25}, "r2SCAN": {"vacuum_step_hafnia_less_silica_eV": -0.985, "slab_gap_eV": 2.793, "highest_filled_state_shares": {"Si": 0.0, "O": 0.95, "Hf": 0.05, "W": 0.0, "Zr": 0.0}, "lowest_empty_state_shares": {"Si": 0.01, "O": 0.4, "Hf": 0.01, "W": 0.55, "Zr": 0.03}, "threshold_shift_V": -1.091, "largest_force_left_eV_per_angstrom": 0.11, "dopants": {"W": {"effective_coordination_number": 4.34, "oxygen_bond_angstrom": 1.82, "share_of_its_oxygens_on_Si": 0.15, "share_of_its_oxygens_on_Hf": 0.33}, "Zr": {"effective_coordination_number": 5.08, "oxygen_bond_angstrom": 2.052, "share_of_its_oxygens_on_Si": 0.3, "share_of_its_oxygens_on_Hf": 0.33}}, "Si_O_Si_bridges": 42, "oxygens_on_one_Si": 12, "O_O_bonds": 0}, "structure_from_the_learned_potentials": {"cell_angstrom": [10.5, 10.5, 32.0], "elements": "Si Si Si O O Si O Si O O O O O Si O Si O Si O O O Si O O Si O O O O O Si Si Si O Si Si O Si O O O O Si O Si O O O O O Si Si O O O Si Si O O O Si O O Si O O O O O O O O Hf O O O Hf O O O O O O O O O O O Hf Hf O O O O Hf O Hf Hf Hf Hf Hf O O O O Hf O Hf O Hf Hf O O O O Hf O O Hf O Hf Hf Hf O O Hf Hf O Hf Hf O O O O Hf O O O O O O O O O O W O Zr O Zr O O W O O O W O O O Zr W O O Zr O Zr O O O O O O O O W O Zr O O O O O W O O", "tags": "100000100111101010100010000011111100110000011010001111111110111101101000122212212212222111111221112121211212122211211122211221112212212111221221111111111111111111111111111111111111111111", "positions_angstrom": [[4.277, 5.203, 11.865], [4.351, 6.326, 9.02], [2.448, 8.462, 8.171], [2.838, 4.144, 6.331], [7.627, 9.33, 5.473], [5.653, 1.527, 7.92], [5.276, 0.616, 9.179], [7.677, 0.293, 6.168], [6.146, 0.677, 6.601], [1.192, 4.741, 14.151], [0.549, 0.012, 11.544], [3.934, 6.176, 10.6], [7.81, 6.654, 13.095], [7.079, 5.138, 6.273], [8.501, 10.306, 11.997], [1.261, 4.443, 6.581], [1.755, 3.861, 10.589], [0.442, 7.311, 6.522], [4.056, 9.803, 11.126], [1.574, 8.473, 6.787], [0.241, 3.421, 5.78], [9.214, 2.897, 6.096], [7.733, 2.62, 11.42], [8.537, 1.519, 5.437], [8.112, 7.9, 6.103], [5.745, 7.101, 8.862], [7.882, 7.853, 7.724], [10.353, 6.924, 7.972], [9.727, 3.742, 10.044], [2.213, 1.968, 12.366], [0.115, 7.525, 9.504], [9.588, 10.187, 10.818], [6.929, 6.882, 11.748], [0.335, 6.102, 10.283], [7.291, 6.694, 8.713], [4.309, 4.074, 7.009], [4.401, 9.007, 13.676], [3.678, 9.527, 15.035], [3.362, 9.729, 8.519], [4.557, 2.524, 7.322], [8.149, 4.062, 5.712], [8.451, 0.153, 7.585], [8.473, 1.536, 8.454], [9.624, 8.662, 10.153], [3.863, 0.151, 9.766], [7.405, 5.312, 7.865], [1.498, 8.346, 9.464], [3.285, 7.091, 8.085], [7.002, 2.208, 8.523], [9.685, 7.836, 5.669], [5.132, 9.479, 12.319], [9.164, 3.332, 11.491], [7.704, 6.612, 10.311], [5.913, 5.537, 12.117], [9.162, 4.648, 12.41], [0.796, 1.236, 12.599], [2.811, 2.739, 11.076], [9.244, 0.912, 9.772], [2.704, 5.719, 15.995], [4.376, 4.826, 8.444], [2.772, 4.836, 14.554], [6.079, 8.247, 11.771], [3.57, 3.5, 14.893], [0.579, 4.57, 9.739], [0.984, 4.418, 8.2], [3.049, 1.552, 9.989], [10.445, 6.957, 15.733], [9.368, 2.627, 7.694], [8.348, 9.99, 20.707], [7.318, 6.586, 5.539], [1.026, 5.926, 5.943], [5.529, 4.662, 6.084], [1.216, 9.789, 22.48], [3.772, 6.412, 24.741], [6.26, 1.166, 26.5], [3.772, 9.911, 24.742], [6.37, 2.708, 22.479], [6.302, 6.412, 24.543], [1.055, 6.408, 24.564], [9.506, 8.824, 18.692], [6.259, 4.663, 26.497], [3.46, 1.158, 26.561], [5.148, 1.144, 22.875], [8.699, 8.16, 26.563], [1.014, 4.658, 26.52], [6.259, 8.168, 26.493], [9.029, 2.905, 24.749], [10.278, 4.787, 22.844], [6.536, 9.966, 22.361], [9.196, 8.103, 21.064], [5.114, 8.36, 22.925], [2.583, 5.194, 21.88], [10.304, 8.144, 22.897], [6.301, 9.919, 24.539], [2.311, 6.409, 26.144], [7.591, 8.224, 22.394], [1.107, 6.281, 22.472], [9.318, 4.692, 20.947], [10.147, 1.157, 25.043], [9.212, 1.439, 21.136], [7.552, 9.91, 26.128], [2.359, 7.991, 22.421], [1.056, 9.91, 24.563], [3.091, 5.587, 19.06], [2.817, 2.943, 20.205], [2.311, 2.908, 26.143], [0.491, 9.195, 20.683], [10.144, 4.657, 25.046], [5.343, 2.686, 20.621], [7.552, 6.41, 26.13], [2.311, 9.909, 26.144], [9.028, 9.908, 24.747], [2.702, 3.063, 17.527], [6.832, 9.575, 18.267], [6.304, 2.908, 24.541], [4.027, 4.596, 20.729], [10.178, 0.765, 19.169], [10.446, 0.88, 22.634], [7.552, 2.906, 26.13], [3.459, 8.159, 26.56], [4.89, 4.662, 25.024], [1.146, 2.518, 18.777], [3.875, 8.431, 21.226], [1.056, 2.903, 24.561], [3.775, 2.91, 24.745], [6.298, 6.553, 22.469], [3.808, 1.154, 20.244], [5.32, 4.56, 22.677], [4.889, 8.163, 25.022], [4.892, 1.161, 25.023], [4.255, 8.802, 16.356], [1.015, 8.161, 26.521], [8.698, 4.656, 26.561], [8.672, 0.401, 16.951], [10.145, 8.159, 25.046], [10.41, 3.03, 20.364], [8.052, 4.585, 19.14], [7.433, 6.351, 17.108], [1.016, 1.161, 26.52], [8.702, 1.156, 26.562], [9.453, 9.517, 14.796], [9.029, 6.409, 24.751], [3.458, 4.661, 26.558], [5.4, 7.392, 18.574], [7.768, 1.472, 19.374], [7.006, 4.952, 14.002], [2.887, 10.45, 21.63], [10.024, 5.728, 13.854], [6.682, 3.215, 13.769], [6.644, 3.093, 18.891], [4.121, 3.627, 11.481], [10.438, 6.432, 20.76], [10.08, 0.856, 15.691], [0.23, 2.088, 16.792], [0.774, 0.857, 14.188], [5.772, 5.497, 15.025], [8.407, 10.294, 18.629], [8.065, 3.13, 21.448], [3.122, 8.88, 19.337], [7.883, 5.678, 21.89], [4.792, 9.285, 18.166], [1.966, 5.774, 17.721], [2.12, 0.756, 19.043], [0.212, 7.623, 13.303], [1.063, 9.517, 18.744], [3.75, 0.602, 15.365], [4.098, 2.309, 16.42], [5.917, 2.879, 17.111], [7.694, 1.074, 22.597], [7.813, 7.219, 19.815], [0.661, 4.657, 18.139], [5.556, 4.839, 19.198], [5.904, 0.333, 12.707], [2.174, 8.882, 14.798], [8.517, 4.953, 15.004], [6.812, 6.245, 18.682], [4.819, 6.616, 21.07], [7.566, 1.332, 12.921], [10.076, 2.269, 12.342], [3.473, 5.553, 13.227], [0.607, 9.886, 16.603], [8.749, 1.547, 14.674], [4.619, 0.84, 18.401], [0.384, 8.457, 14.91], [5.292, 9.897, 20.706], [1.397, 7.427, 17.961]]}, "structure_after_r2SCAN": {"cell_angstrom": [10.5, 10.5, 32.0], "elements": "Si Si Si O O Si O Si O O O O O Si O Si O Si O O O Si O O Si O O O O O Si Si Si O Si Si O Si O O O O Si O Si O O O O O Si Si O O O Si Si O O O Si O O Si O O O O O O O O Hf O O O Hf O O O O O O O O O O O Hf Hf O O O O Hf O Hf Hf Hf Hf Hf O O O O Hf O Hf O Hf Hf O O O O Hf O O Hf O Hf Hf Hf O O Hf Hf O Hf Hf O O O O Hf O O O O O O O O O O W O Zr O Zr O O W O O O W O O O Zr W O O Zr O Zr O O O O O O O O W O Zr O O O O O W O O", "tags": "100000100111101010100010000011111100110000011010001111111110111101101000122212212212222111111221112121211212122211211122211221112212212111221221111111111111111111111111111111111111111111", "positions_angstrom": [[4.198, 5.174, 11.808], [4.351, 6.326, 9.02], [2.448, 8.462, 8.171], [2.838, 4.144, 6.331], [7.627, 9.33, 5.473], [5.653, 1.527, 7.92], [5.264, 0.635, 9.192], [7.677, 0.293, 6.168], [6.146, 0.677, 6.601], [1.0, 4.648, 13.862], [0.468, -0.022, 11.533], [3.87, 6.18, 10.572], [7.695, 6.633, 13.087], [7.079, 5.138, 6.273], [8.37, 10.273, 11.847], [1.261, 4.443, 6.581], [1.698, 3.849, 10.585], [0.442, 7.311, 6.522], [3.965, 9.76, 11.062], [1.574, 8.473, 6.787], [0.241, 3.421, 5.78], [9.214, 2.897, 6.096], [7.65, 2.492, 11.213], [8.537, 1.519, 5.437], [8.112, 7.9, 6.103], [5.745, 7.101, 8.862], [7.882, 7.853, 7.724], [10.353, 6.924, 7.972], [9.66, 3.792, 9.992], [2.152, 1.932, 12.318], [0.117, 7.519, 9.499], [9.541, 10.165, 10.76], [6.873, 6.849, 11.71], [0.321, 6.101, 10.285], [7.291, 6.694, 8.713], [4.309, 4.074, 7.009], [4.257, 8.802, 13.527], [3.425, 9.324, 14.817], [3.362, 9.729, 8.519], [4.557, 2.524, 7.322], [8.149, 4.062, 5.712], [8.451, 0.153, 7.585], [8.473, 1.536, 8.454], [9.601, 8.651, 10.093], [3.835, 0.164, 9.742], [7.405, 5.312, 7.865], [1.499, 8.338, 9.463], [3.285, 7.091, 8.085], [7.002, 2.208, 8.523], [9.685, 7.836, 5.669], [5.019, 9.372, 12.238], [9.029, 3.282, 11.375], [7.701, 6.588, 10.304], [5.838, 5.503, 12.033], [8.804, 4.562, 12.322], [0.709, 1.246, 12.527], [2.753, 2.72, 11.044], [9.3, 0.918, 9.725], [2.402, 5.524, 15.82], [4.376, 4.826, 8.444], [2.555, 4.71, 14.368], [6.01, 8.199, 11.665], [3.298, 3.338, 14.679], [0.543, 4.572, 9.727], [0.984, 4.418, 8.2], [3.001, 1.549, 9.945], [10.148, 6.896, 15.463], [9.368, 2.627, 7.694], [7.944, 9.666, 20.334], [7.318, 6.586, 5.539], [1.026, 5.926, 5.943], [5.529, 4.662, 6.084], [0.792, 9.466, 22.16], [3.309, 6.084, 24.408], [5.796, 0.837, 26.167], [3.309, 9.583, 24.41], [5.962, 2.388, 22.159], [5.838, 6.084, 24.21], [0.591, 6.08, 24.232], [9.157, 8.558, 18.253], [5.795, 4.335, 26.165], [2.996, 0.83, 26.228], [4.708, 0.826, 22.51], [8.236, 7.831, 26.231], [0.55, 4.33, 26.188], [5.796, 7.84, 26.16], [8.565, 2.577, 24.416], [9.818, 4.468, 22.511], [6.084, 9.646, 22.036], [8.783, 7.8, 20.781], [4.66, 8.056, 22.588], [2.171, 4.863, 21.621], [9.865, 7.824, 22.583], [5.838, 9.591, 24.206], [1.847, 6.081, 25.811], [7.153, 7.919, 22.081], [0.673, 5.94, 22.153], [8.884, 4.391, 20.606], [9.683, 0.828, 24.711], [8.797, 1.128, 20.804], [7.088, 9.582, 25.795], [1.907, 7.652, 22.061], [0.592, 9.582, 24.23], [2.686, 5.338, 18.882], [2.417, 2.64, 19.984], [1.847, 2.579, 25.811], [0.066, 8.879, 20.365], [9.68, 4.328, 24.713], [4.947, 2.387, 20.322], [7.088, 6.081, 25.798], [1.847, 9.581, 25.812], [8.565, 9.579, 24.414], [2.36, 2.9, 17.317], [6.486, 9.291, 17.87], [5.84, 2.58, 24.208], [3.641, 4.284, 20.484], [9.798, 0.455, 18.9], [10.006, 0.541, 22.298], [7.088, 2.578, 25.797], [2.996, 7.831, 26.227], [4.427, 4.333, 24.692], [0.816, 2.279, 18.576], [3.433, 8.086, 20.894], [0.593, 2.575, 24.229], [3.311, 2.582, 24.412], [5.874, 6.248, 22.16], [3.424, 0.854, 20.004], [4.886, 4.238, 22.368], [4.426, 7.835, 24.689], [4.428, 0.833, 24.691], [3.9, 8.55, 16.141], [0.552, 7.832, 26.188], [8.234, 4.328, 26.229], [8.359, 0.171, 16.615], [9.681, 7.831, 24.713], [10.002, 2.73, 20.094], [7.64, 4.32, 18.822], [7.007, 6.136, 16.846], [0.552, 0.832, 26.188], [8.238, 0.827, 26.23], [9.23, 9.472, 14.424], [8.566, 6.08, 24.419], [2.994, 4.332, 26.226], [4.991, 7.143, 18.364], [7.395, 1.183, 19.015], [6.867, 4.842, 13.869], [2.474, 10.11, 21.342], [9.825, 5.646, 13.688], [6.517, 3.123, 13.554], [6.257, 2.81, 18.613], [4.077, 3.598, 11.416], [10.007, 6.126, 20.45], [9.807, 0.733, 15.486], [-0.1, 1.922, 16.646], [0.619, 0.85, 14.1], [5.572, 5.328, 14.848], [8.057, 10.001, 18.285], [7.63, 2.817, 21.096], [2.719, 8.62, 19.028], [7.423, 5.356, 21.54], [4.45, 9.056, 17.934], [1.594, 5.505, 17.52], [1.748, 0.501, 18.779], [-0.004, 7.498, 13.032], [0.704, 9.25, 18.46], [3.488, 0.394, 15.131], [3.744, 2.101, 16.199], [5.565, 2.653, 16.815], [7.257, 0.743, 22.246], [7.44, 6.965, 19.499], [0.261, 4.412, 17.916], [5.148, 4.551, 18.906], [5.756, 0.223, 12.683], [1.921, 8.756, 14.472], [8.355, 4.827, 14.897], [6.394, 5.983, 18.414], [4.404, 6.292, 20.779], [7.387, 1.274, 12.758], [10.032, 2.309, 12.215], [3.347, 5.496, 13.138], [0.335, 9.704, 16.32], [8.563, 1.541, 14.461], [4.249, 0.613, 18.151], [0.128, 8.382, 14.62], [4.878, 9.56, 20.352], [0.996, 7.146, 17.737]]}, "run_times": ["melt and quench of 2 cells with the learned potential PET-MAD, 64 runs (186 atoms): 4,592 to 6,851 s each on 4 vCPUs (AMD EPYC).", "r²SCAN relaxation, 128 runs (186 atoms): 148 to 1,033 s each on 16 vCPUs (AMD EPYC, Intel Xeon).", "HSE06 single point, 4 runs (186 atoms): 611 to 1,264 s each on 16 vCPUs (AMD EPYC, Intel Xeon)."]}